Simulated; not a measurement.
{"formula": "Bi5O7(NO3)", "space_group": "P2_1/c", "property": "point defect", "of": {"defect": "O vacancy", "site": ["O", "4e", 0.4805, 0.7427, 0.7164]}, "method": {"name": "HSE06 supercell at one k-point, with the atoms held where r²SCAN left them after a search in PBEsol, and corrected for its size", "program": "VASP 6.6.1, with our DFT code for the band gap and the permittivities, and pydefect 0.10.1 for the correction", "known_error": "Seven anion vacancies' levels were 0.5 eV from measured ones on average."}, "notes": ["In such a compound of Bi, HSE06's gap may be too wide as well as too narrow, and the levels' depths err with it."], "caution": "Some of these results are doubtful; see the notes after them.", "structure": {"cell": {"a": 8.644, "b": 23.362, "c": 5.559, "beta": 108.34}, "sites": [["Bi", "4e", 0.0013, 0.2014, 0.1984], ["Bi", "4e", 0.3018, 0.5613, 0.4132], ["Bi", "4e", 0.3476, 0.6879, 0.905], ["Bi", "4e", 0.3478, 0.189, 0.8778], ["Bi", "4e", 0.3622, 0.0615, 0.4013], ["N", "4e", 0.0035, 0.0741, 0.6867], ["O", "4e", 0.0692, 0.6105, 0.9789], ["O", "4e", 0.0685, 0.5302, 0.7821], ["O", "4e", 0.145, 0.7453, 0.6602], ["O", "4e", 0.1496, 0.083, 0.8171], ["O", "4e", 0.1596, 0.234, 0.6006], ["O", "4e", 0.2525, 0.641, 0.529], ["O", "4e", 0.3986, 0.1455, 0.5705], ["O", "4e", 0.4579, 0.5291, 0.7729], ["O", "4e", 0.4805, 0.7427, 0.7164], ["O", "4e", 0.4877, 0.5968, 0.2937]], "relaxed_in": "r²SCAN", "starting_structure": "a measured one from the Crystallography Open Database"}, "values": {"host_band_gap_eV": 3.91, "stable_charges": [2, 0], "further_charges_may_be_stable": true, "transition_levels": [{"charges": "+2/0", "above_valence_band_eV": 2.44, "below_conduction_band_eV": 1.47}]}, "ground_state": {"method": "r²SCAN", "program": "our DFT code", "energy_above_hull_meV_per_atom": 0, "magnetic_order": "none"}, "notes_on_the_results": {"notes": ["Charges from +2 to 0 were calculated, in a supercell of 128 atoms whose images lie 8.7 Å apart. There, at one mean-value k-point, away from Γ, VASP relaxed nine defect structures with PBEsol, and then, with r²SCAN, the best at each charge that the defect held. A relaxation stops, often at its first step in the second functional, once it is predicted to gain under 4 meV more in the first or 8 meV in the second, and that gain is counted. One that runs out of steps may have up to 50 meV left. The size correction (after Kumagai and Oba) uses a static permittivity of 18 to 24 by axis. Of two sites it is on the one that is lowest at a charge of +2, by 1.19 eV in PBEsol. Its other charges were started only there, and on another site its levels may differ. Of the ten sites that O has, only three were calculated.", "VASP then ran HSE06 on three of the defect's structures and on the perfect cell, with the atoms held. Those are the states that were stable in r²SCAN or might become so, and the hybrid hasn't tested any other charge. The valence-band top is the perfect cell's highest level, moved by r²SCAN's step from its k-point to the true top, and the gap of 3.9 eV is HSE06's by our DFT code. These values leave out spin–orbit coupling, which narrows the ground state's gap by 0.06 eV.", "As the Fermi level rises through the gap, the defect's charge goes from +2 to 0. (+2/0) lies 2.44 eV above the valence-band top and 1.47 eV below the conduction-band bottom. It takes more than one electron at once, but there the charge +1 lies 0.05 eV higher, so near that a negative U isn't shown. No negative state was found to be stable in the gap.", "Counting from the valence-band top, the study from r²SCAN's energies, in the same gap, has (+2/0) at 2.47 eV.", "At a charge of +2, its 3 nearest Bi (at first 2.13 to 2.38 Å away) move by up to 0.3 Å outwards. At a charge of 0, its 3 nearest Bi (at first 2.13 to 2.38 Å away) move by up to 0.1 Å outwards and 0.2 Å inwards.", "It didn't settle on every site, so a lower one may have been missed. No run was made at a negative charge, since the search stops where PBEsol shows no level of the defect's own for more electrons, so such a state isn't ruled out.", "The remaining notes are on the crystal's structure and ground state.", "Without spin–orbit coupling, a wide gap in r²SCAN of an oxide of Bi is typically within about 10% of the measured edge of absorption."]}, "run_times": {"this_property": ["Our DFT code, r²SCAN single point, 2 runs (64 atoms): 11 s (12 k-points) and 36 s (40 k-points) on 16 vCPUs (AMD EPYC).", "Our DFT code, HSE06 single point with band energies (64 atoms, 6 k-points, bands at 1 k-point): 5.1 min on 32 vCPUs (AMD EPYC).", "Our DFT code, r²SCAN single point with band energies (64 atoms, 20 k-points, bands at 4 k-points): 26 s on 16 vCPUs (AMD EPYC).", "Our DFT code, r²SCAN DFPT Γ-point phonons, permittivity and Born charges with their ground state (64 atoms, 12 k-points, further k-points of its own for the field's response): 8.8 min on 16 vCPUs (AMD EPYC).", "Our DFT code, r²SCAN DFPT Γ-point phonons with their ground state (64 atoms, 40 k-points): 58 min on 16 vCPUs (AMD EPYC).", "pydefect, finite-size charge corrections, 10 runs: 2 to 4 s each on 4 vCPUs, summing to 29 s.", "Its runs, timed or not, include those on the perfect crystal, and the semilocal search for the defect's structures."]}}